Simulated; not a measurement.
{"formula": "Ca2CoNi2As3", "space_group": "Immm", "property": "orbital make-up of the electronic states", "method": {"name": "r²SCAN, with Löwdin's projections of the states", "program": "our DFT code", "known_error": "In our tests on 61 crystals, our DFT code and VASP agreed within 0.05 eV on a centre and 1 point on a share nine times in ten, but another choice of orbitals often changes a share by 10 to 60% of itself, and typically moves a centre by 0.1 eV, or by 0.3 for an early metal's d and 0.7 for a metal's p."}, "notes": ["Our DFT code projects the states on free atoms' orbitals, made orthogonal by Löwdin's method, and our own script averages over energy, so counts and shares are approximate.", "A shell's centre is the mean energy of the middle 80% of its filled states, over all its element's atoms, and its marks are the means around their 10% and 90% points. Its count includes its share of the bonds, so a formally empty shell has one too.", "Energies are from the Fermi level, and states are counted down to −12 eV, or −17 for As 4s and As 4p. A shell may have gaps between its marks, so its centre is a mean and needn't be a level. Weight in a distant band can pull a mark far out, and the centre too.", "Densities of states are of both spins, and are converged to about 5%, except beside narrow peaks and in dips. Those at the Fermi level are averaged over about 0.1 eV, so beside a steep edge they take in its tail.", "The rest of the states lies in shells that aren't named, such as most elements' outer s, or in no orbital, as between the atoms. Most metals' empty p shells aren't projected on, so their neighbours' counts and shares take in part of that weight.", "The empty d shell of Ca is projected on for the shares, and not for the counts.", "The d shell of Ca is wide enough to take in part of the neighbours' states, so its weight at the Fermi level can be too high.", "The remaining notes are on the crystal's structure and ground state.", "r²SCAN puts the magnetic metals Cr, Fe and Co too low in energy beside many of their compounds, so one that has been made can seem unstable, most of all where that element is among its competing phases.", "r²SCAN can give a metal moments that are too large, or that the real one lacks, and can choose the wrong order."], "caution": "The crystal's structure or ground state is in some doubt; see the notes after the results.", "structure": {"cell": {"a": 3.999, "b": 4.007, "c": 34.305}, "sites": [["Ca", "4i", 0, 0, 0.0713], ["Ca", "4j", 0.5, 0, 0.3236], ["Co", "4i", 0, 0, 0.2507], ["Ni", "2b", 0, 0.5, 0.5], ["Ni", "2d", 0.5, 0, 0.5], ["Ni", "4i", 0, 0, 0.3919], ["As", "4i", 0, 0, 0.4587], ["As", "4j", 0.5, 0, 0.1378], ["As", "4j", 0.5, 0, 0.2162]], "relaxed_in": "r²SCAN", "starting_structure": "a calculated one, made by putting other elements into a structure from the Materials Project or the Crystallography Open Database and relaxing it with the learned potential PET-OMat"}, "values": {"filled_shells": {"Co 3d": {"electrons_per_atom": 8.0, "centre_eV": -1.85, "lower_mark_eV": -4.1, "upper_mark_eV": -0.6}, "Ni 3d": {"electrons_per_atom": 9.0, "centre_eV": -1.79, "lower_mark_eV": -3.4, "upper_mark_eV": -0.8}, "As 4s": {"electrons_per_atom": 1.7, "centre_eV": -11.75, "lower_mark_eV": -13.0, "upper_mark_eV": -7.6}, "As 4p": {"electrons_per_atom": 4.1, "centre_eV": -3.91, "lower_mark_eV": -6.0, "upper_mark_eV": -1.1}}, "states_at_the_fermi_level_per_eV_per_atom": 0.49, "mean_states_per_eV_per_atom_in_ranges_from_the_fermi_level": {"−1.5 to 0 eV": 1.02, "−0.3 to 0 eV": 0.49, "0 to 0.3 eV": 0.36, "0 to 1.5 eV": 0.4}, "shares_at_the_fermi_level_percent": {"Ni 3d": 44, "As 4p": 22, "Co 3d": 16, "Ca 3d": 9, "As 4s": 1, "the rest": 6}, "states_at_the_fermi_level_per_eV_per_atom_of_its_element": {"Ca 3d": 0.18, "Co 3d": 0.64, "Ni 3d": 0.86, "As 4s": 0.019, "As 4p": 0.29}}, "ground_state": {"method": "r²SCAN", "program": "our DFT code", "energy_above_hull_meV_per_atom": 41, "magnetic_order": "ferromagnetic", "kind_of_order_is_decided_in_this_method": false}, "notes_on_the_results": {"notes": ["Within 1.5 eV of the Fermi level the density of states, per eV and atom and averaged over about 0.1 eV, is highest (1.87) at the lower end of that range. Within 1.5 eV of the Fermi level it is lowest (0.28) at +0.40 eV.", "The remaining notes are on the crystal's structure and ground state.", "The magnetic order is undecided, since the lowest states are too close to rank with confidence."]}, "run_times": {"this_property": ["Our DFT code, r²SCAN single point with density of states, 2 runs (32 atoms, 243 k-points, 816-point k-mesh for the density of states, spin-polarised): 11 to 13 min each on 16 vCPUs (AMD EPYC).", "Of these, the runs added for the analysis of the shells (methods run: r²SCAN) used 2.9 vCPU-hours.", "Of these, the runs added for the analysis of the Fermi level (methods run: r²SCAN) used 3.4 vCPU-hours.", "A calculation may also rest on runs that weren't added for it."]}}